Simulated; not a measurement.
{"formula": "Y2Zr3Ge4", "space_group": "P2_1/c", "property": "plasma frequency and Fermi velocity", "method": {"name": "r²SCAN", "program": "The DFT code and BoltzTraP2 26.3.1", "known_error": "In our tests on 28 metals, its plasma frequencies missed the measured ones by 13% in the median and were mostly too high, most of all in the magnets Fe and FeSn, at 1.7 and 2.6 times the measured."}, "notes": ["BoltzTraP2 interpolated the bands from 435 irreducible k-points. The sums over the Fermi surface are at 300 K, without spin–orbit coupling. The plasma frequency is Drude's, unscreened. All electrons are taken to have one mean free path λ, which isn't calculated. Correlations that make electrons heavier are left out."], "structure": {"cell": {"a": 7.438, "b": 7.438, "c": 7.228, "beta": 109.41}, "sites": [["Y", "4e", 0.3108, 0.1734, 0.4342], ["Zr", "2a", 0, 0, 0], ["Zr", "4e", 0.2473, 0.6756, 0.2514], ["Ge", "4e", 0.0114, 0.1319, 0.6355], ["Ge", "4e", 0.4165, 0.5346, 0.6448]], "relaxed_in": "r²SCAN", "starting_structure": "a calculated one from the Alexandria database"}, "values": {"plasma_frequency_eV": 1.97, "rms_fermi_velocity_1e5_m_per_s": 2.3, "resistivity_times_mean_free_path_1e-16_ohm_m2": 31.4, "lowest_plasma_frequency_eV": 1.75, "highest_plasma_frequency_eV": 2.21, "resistivity_times_mean_free_path_along_best_axis_1e-16_ohm_m2": 25.8, "resistivity_times_mean_free_path_along_worst_axis_1e-16_ohm_m2": 36.8}, "ground_state": {"method": "r²SCAN", "program": "dft", "energy_above_hull_meV_per_atom": 0, "magnetic_order": "none"}, "notes_on_the_results": {"notes": ["The plasma frequency is 2.21 eV along b, 1.93 at 8° from c and 1.75 at 8° from the normal to the bc plane, with a root mean square of 1.97. On their own k-mesh, these sums have 0.59 states per eV and atom at the Fermi level.", "The resistivity times λ is 25.8 × 10⁻¹⁶ Ω m² along b, 33.8 at 7° from the normal to the ab plane and 36.8 at 7° from a, with a harmonic mean of 31.4."]}, "run_times": {"this_property": ["r²SCAN single point with band energies, 5 runs (18 atoms, 128 k-points): from 23 s (bands at 63 k-points) to 46 s (bands at 320 k-points) on 16 vCPUs (AMD EPYC), summing to 3.0 min.", "BoltzTraP2, band interpolation and Boltzmann transport, 3 runs (18 atoms, 9 bands): from 3 s (63 irreducible k-points) to 4 s (435 irreducible k-points) on 4 vCPUs (AMD EPYC), summing to 10 s.", "Together these used 49 vCPU-minutes."]}}